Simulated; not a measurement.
{"formula": "AgMoF6", "space_group": "P-1", "property": "band gap", "method": {"name": "HSE06, without phonons or spin–orbit coupling", "program": "dft", "known_error": "In our one test on a magnet of a 4d or 5d metal HSE06's gap was about 2 eV wider than the measured one, and in 44 magnetic insulators of 3d metals it missed by 0.7 eV on average."}, "notes": ["The least direct gap is taken within one spin.", "An atomic sphere holds only a third to three quarters of a 4d or 5d ion's spin.", "Coordinates of k are in the reciprocal axes of the conventional cell.", "The remaining notes are on the crystal's structure and ground state.", "The gap in r²SCAN+U may be too narrow, but a U on Mo or W can also open a gap in a crystal that is really a metal.", "r²SCAN+U can choose the wrong magnetic order, or give one to a crystal that really has none.", "A U can give moments to a compound with one d electron that really has none, as it does the metal SrVO₃, and VO₂, whose ions really pair."], "caution": "The crystal's structure or ground state is in some doubt; see the notes after the results.", "values": {"band_gap_eV": 1.89, "gap_type": "indirect", "valence_top_at": "Γ", "conduction_bottom_at": "zone-boundary point k = (0.5, −0.5, 0)", "least_direct_gap_eV": 1.99, "least_direct_gap_at": "Γ", "sizes_of_the_largest_moments_within_atomic_spheres_μB": {"Mo": 0.53}}, "structure": {"cell": {"a": 5.108, "b": 5.257, "c": 6.091, "alpha": 116.05, "beta": 90.23, "gamma": 118.69}, "sites": [["Ag", "1a", 0, 0, 0], ["Mo", "1f", 0.5, 0, 0.5], ["F", "2i", 0.122, 0.8403, 0.2884], ["F", "2i", 0.287, 0.8503, 0.7178], ["F", "2i", 0.4366, 0.5746, 0.2909]], "relaxed_in": "r²SCAN+U (U = 2.7 eV on Mo)", "starting_structure": "a guess, made by putting other elements into another crystal's structure, and relaxing or resizing it with learned potentials"}, "ground_state": {"method": "r²SCAN+U", "program": "dft", "energy_above_hull_meV_per_atom": 0, "band_gap_eV": 1.13, "magnetic_order": "ferromagnetic", "kind_of_order_is_decided_in_this_method": false}, "notes_on_the_results": {"notes": ["Both edges belong to the majority spin.", "The remaining notes are on the crystal's structure and ground state.", "The magnetic order is undecided, since the lowest states are too close to rank with confidence.", "The gap depends on the order: in r²SCAN+U and on the same k-points, another state, with opposed spins and no net moment, has a gap that is 0.24 eV wider."]}, "run_times": {"this_property": ["HSE06 single point with band energies (8 atoms, 60 k-points, bands at 7 k-points, spin-polarised): 34 s on 16 vCPUs (AMD EPYC)."]}}